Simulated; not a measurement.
{"formula": "VO(C4H12N2)F4·H2O", "space_group": "P-1", "property": "a calculation that gave no result", "of": {"calculation": "magnetocrystalline anisotropy", "settings": {"functional": "r2SCAN", "self-consistent": false}}, "method": {"name": "magnetocrystalline anisotropy, for the crystal as relaxed in r²SCAN+rVV10", "program": "dft"}, "notes": ["The remaining notes are on the crystal's structure and ground state.", "Without a U, the gap in r²SCAN+rVV10 of a compound with moments on an open d shell can be several times too narrow.", "r²SCAN+rVV10 can choose the wrong magnetic order, or give one to a crystal that really has none."], "caution": "The crystal's structure or ground state is in some doubt; see the notes after the results.", "structure": {"cell": {"a": 5.568, "b": 8.104, "c": 9.507, "alpha": 97.62, "beta": 99.17, "gamma": 103.74}, "sites": [["N", "2i", 0.0356, 0.2242, 0.4146], ["N", "2i", 0.072, 0.7467, 0.8853], ["H", "2i", 0.0177, 0.4688, 0.3719], ["H", "2i", 0.0495, 0.3711, 0.1109], ["H", "2i", 0.0572, 0.9932, 0.8482], ["H", "2i", 0.0875, 0.8937, 0.5832], ["H", "2i", 0.0795, 0.2845, 0.7955], ["H", "2i", 0.1416, 0.2762, 0.5174], ["H", "2i", 0.1811, 0.7986, 0.9894], ["H", "2i", 0.2086, 0.1243, 0.0923], ["H", "2i", 0.2441, 0.6466, 0.5636], ["H", "2i", 0.2718, 0.3891, 0.9371], ["H", "2i", 0.3094, 0.1044, 0.3566], ["H", "2i", 0.3534, 0.6339, 0.8268], ["H", "2i", 0.3506, 0.3234, 0.3304], ["H", "2i", 0.3836, 0.852, 0.8013], ["V", "2i", 0.4439, 0.7348, 0.2549], ["C", "2i", 0.0755, 0.1331, 0.1634], ["C", "2i", 0.1132, 0.6572, 0.6356], ["C", "2i", 0.2146, 0.1981, 0.3183], ["C", "2i", 0.2527, 0.725, 0.7895], ["O", "2i", 0.1966, 0.7352, 0.3252], ["O", "2i", 0.2316, 0.2846, 0.8645], ["F", "2i", 0.2821, 0.5417, 0.0939], ["F", "2i", 0.2982, 0.0815, 0.624], ["F", "2i", 0.4019, 0.8889, 0.1219], ["F", "2i", 0.4126, 0.4133, 0.6388]], "relaxed_in": "r²SCAN+rVV10", "starting_structure": "a measured one from the Crystallography Open Database"}, "ground_state": {"method": "r²SCAN+rVV10", "program": "dft", "energy_above_hull_meV_per_atom": 85, "magnetic_order": "ferromagnetic", "kind_of_order_is_decided_in_this_method": false}, "notes_on_the_results": {"notes": ["The anisotropy is not settled, since second variation couldn't be solved, and self-consistent runs alone aren't made for an order of so low a symmetry. The finest k-mesh has 24 points, with a smearing of 0.05 eV.", "The remaining notes are on the crystal's structure and ground state.", "Its volume ends 6% smaller than in the measured structure from which it began. The calculation leaves out thermal and zero-point expansion.", "The magnetic order is undecided, since the lowest states are too close to rank with confidence."]}, "run_times": {"this_calculation": ["r²SCAN single point with force-theorem magnetic anisotropy, stopped by an error (54 atoms, 24 k-points, spin-polarised): 44 s on 16 vCPUs (AMD EPYC).", "r²SCAN single point (54 atoms, 24 k-points, spin-polarised): 19 s on 16 vCPUs (AMD EPYC).", "pymatgen, Ewald sums of magnetic dipoles: 1 s on 4 vCPUs (AMD EPYC).", "Together these used 17 vCPU-minutes."]}}